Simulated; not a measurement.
{"material": "NiSn with Cu on 2 of 10 Ni sites and Sb on 4 of 10 Sn sites", "family": "alloyed compounds of solder joints and wire bonds", "design": {"compound": "NiSn", "pad_additive": "Cu", "pad_percent": 20, "solder_additive": "Sb", "solder_percent": 40}, "formula": "Ni4CuSn3Sb2", "started_from": "a structure of the plain compound from a list of calculated crystals, which a learned potential may have relaxed", "space_group_of_that_start": "P6_3/mmc", "method": "r²SCAN, at 0 K, with the cell and atoms relaxed and without spin–orbit coupling", "check_against_measurements": {"summary": "For plain compounds the change of volume passed its check against diffraction, where differences between two missed by 1.6 percentage points (root mean square, 106 crystals), or 2.1 for those of Fe and Co (19). So did an additive's effect on it in alloys without Fe or Co, missing by 0.8 in 10 series. The heat was compared with calorimetry on 52 crystals, and on 11 additions, whose effects it missed by 3.7 kJ for each mole of atoms, against a bar of 2.5, and the energy above rivals is unchecked.", "properties": {"change of volume": {"bar": "missed, with an error in an additive's effect of 1.01 percentage points in alloys with Fe or Co, the only ones that missed, against a bar of 1 and 1.7 for predicting no change", "least_change_taken_as_resolved": "2.2 percentage points"}, "heat of reaction": {"bar": "missed, with an error in a change of 11 kJ for each mole of atoms, against a bar of 8 and 27 for predicting no change", "least_change_taken_as_resolved": "11.1 kJ/mol of atoms"}}}, "warnings": "The compound is in the lowest of the ordered structures that were tried, which isn't always the one that is known, and it may form only when hot or under pressure. Most measured compounds of Cu, Ni, Fe and Co give out more heat than is calculated, so a positive heat needn't mean that one doesn't form. The rivals are the elements and a list of binary compounds, calculated in the same way, with no solid solutions or ternary compounds. Phonons aren't tested.", "volume_change_on_forming_from_the_solid_elements_percent": -13.19, "heat_of_formation_kJ_per_mole_of_atoms": -22.96, "energy_above_its_rivals_kJ_per_mole_of_atoms": -1.52, "rivals_lowest_mixture_by_shares_of_the_atoms": {"Cu": 0.1, "NiSb2": 0.3, "NiSn": 0.6}, "largest_move_of_an_atom_on_relaxing_angstrom": 0.11, "largest_strain_of_the_cells_shape_percent": 0.6, "passes_the_test_of_stability": true, "test_of_stability": "On relaxing, no atom moves by over 0.6 Å and the cell's shape strains by at most 12%. The crystal also lies at most 5 kJ for each mole of atoms above its rivals, or, if the compound without additives already lies above its own rivals, at most 5 kJ more than that.", "volume_cubic_angstrom_per_atom": 17.31, "density_g_per_cm3": 8.614, "structure_before_relaxing": {"cell_angstrom": [[6.4258, 0.0, 0.0], [0.0, 6.8953, 0.0], [-0.2601, -3.4476, 7.8124]], "symbols": ["Cu", "Ni", "Sb", "Sn", "Cu", "Ni", "Sb", "Sn", "Ni", "Ni", "Sn", "Sn", "Ni", "Ni", "Sb", "Sn", "Ni", "Ni", "Sb", "Sn"], "fractional_positions": [[0.8, 0.4, 0.8], [0.5, 0.5, 0.0], [0.45, 0.18333, 0.7], [0.15, 0.61667, 0.9], [0.6, 0.8, 0.6], [0.3, 0.9, 0.8], [0.25, 0.58333, 0.5], [0.95, 0.01667, 0.7], [0.4, 0.2, 0.4], [0.1, 0.3, 0.6], [0.05, 0.98333, 0.3], [0.75, 0.41667, 0.5], [0.0, 0.0, 0.0], [0.7, 0.1, 0.2], [0.65, 0.78333, 0.9], [0.35, 0.21667, 0.1], [0.2, 0.6, 0.2], [0.9, 0.7, 0.4], [0.85, 0.38333, 0.1], [0.55, 0.81667, 0.3]]}, "structure_after_relaxing": {"cell_angstrom": [[6.4466, 0.0002, -0.02], [0.0002, 6.861, -0.0003], [-0.2853, -3.4308, 7.8283]], "symbols": ["Cu", "Ni", "Sb", "Sn", "Cu", "Ni", "Sb", "Sn", "Ni", "Ni", "Sn", "Sn", "Ni", "Ni", "Sb", "Sn", "Ni", "Ni", "Sb", "Sn"], "fractional_positions": [[0.80009, 0.39851, 0.79985], [0.50629, 0.49344, -0.00093], [0.43635, 0.18696, 0.70008], [0.15968, 0.62397, 0.90741], [0.60238, 0.79887, 0.60035], [0.30775, 0.89492, 0.79675], [0.23913, 0.5806, 0.49745], [0.96603, 0.01171, 0.69603], [0.39946, 0.20364, 0.40291], [0.09851, 0.30811, 0.60407], [0.04986, 0.98603, 0.30037], [0.75392, 0.40699, 0.4903], [-0.00464, 0.00188, -0.00278], [0.69906, 0.1006, 0.19793], [0.64817, 0.78909, 0.90975], [0.34639, 0.21277, 0.09977], [0.19843, 0.59921, 0.20247], [0.89453, 0.70094, 0.3982], [0.8526, 0.3838, 0.10727], [0.54602, 0.81797, 0.29275]]}, "additives_sites": "One ordered arrangement, the lowest that the learned potential PET-MAD found on relaxing candidates. It also gave the starting volume.", "run_times": ["search of arrangements with the learned potential PET-MAD (20 atoms): 89 s on 16 vCPUs (AMD EPYC).", "r²SCAN relaxation of the cell, 2 runs (20 atoms): 1,234 to 1,497 s each on 16 vCPUs (Intel Xeon).", "r²SCAN bands in the DFT code (20 atoms): 309 s on 16 vCPUs (Intel Xeon)."]}